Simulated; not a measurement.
{"formula": "KLi6RuO6", "space_group": "R-3m", "property": "relaxed structure and formation energy", "method": {"name": "r²SCAN", "program": "dft", "known_error": "On oxides and halides in our tests, it missed measured formation enthalpies by 0.07 eV per atom and volumes by 1% on average. Its competing phases and elements may have used any of our builds. Put on one zero, their energies agreed within 0.13 meV per atom in nine of ten, but about one magnetic run in fifty ended in another state."}, "notes": ["A learned potential took the relaxation's first steps, and DFT finished it. No distortion of lower symmetry was looked for, except any that an order of spins or orbitals brings, so the crystal may be unstable against one.", "The hull is built from a list of measured and predicted phases of these elements, in the same method. Most of those were relaxed by a learned potential and then loosely by DFT, which in a few left the potential's cell as it was.", "In our tests the cohesive energies of 22 transition metals missed by 0.4 eV per atom on average, and a compound carries its elements' errors in proportion.", "The formation energy is relative to bcc K, bcc Li, hcp Ru and O₂ molecules.", "Our list of phases has no other structure of this formula, so none was compared.", "Its gap is called direct or indirect in the zone of the magnetic cell, which is twice as large as the crystal's primitive cell and folds its bands.", "The calculation leaves out spin–orbit coupling, which is strong on Ru, and can change or remove the moments, and with them the order and any gap.", "r²SCAN can choose the wrong magnetic order, or give one to a crystal that really has none."], "caution": "Some of these results are doubtful; see the notes after them.", "values": {"formation_energy_eV_per_atom": -1.854, "energy_above_hull_meV_per_atom": 0, "cohesive_energy_eV_per_atom": 4.26, "band_gap_eV": 1.92, "gap_is_direct": false, "least_direct_gap_eV": 1.95, "density_g_per_cm3": 3.4, "volume_Å3_per_atom": 9.68, "magnetic_order": "antiferromagnetic", "kind_of_order_is_decided_in_this_method": true, "net_moment_μB_per_formula_unit": 0.0, "dimensions_of_bonding": 3, "is_polar": false, "nearest_neighbours_Å": {"Li–O": 1.92, "Ru–O": 1.99, "K–Li": 2.94}, "neighbours": {"K": "12 Li at 2.94 Å and 12 O (6 at 2.95 and 6 at 3.05 Å)", "Li": "4 O (2 at 1.92 and 2 at 1.94 Å), 5 Li (2 at 2.37, 1 at 2.61 and 2 at 2.76 Å), 1 Ru at 2.76 Å and 2 K at 2.94 Å", "Ru": "6 O at 1.99 Å [RuO₆ octahedron]", "O": "4 Li (2 at 1.92 and 2 at 1.94 Å), 1 Ru at 1.99 Å and 2 K at 2.95 and 3.05 Å"}, "shortest_distances_of_other_pairs_Å": {"K–Ru": 3.55}, "lowest_mixture_of_other_formulas": [{"formula": "Li2O", "space_group": "Fm-3m", "share_of_atoms": 0.429, "formation_energy_eV_per_atom": -1.982, "structure_is_from": "the Materials Project"}, {"formula": "Li3RuO4", "space_group": "P2/c", "share_of_atoms": 0.381, "formation_energy_eV_per_atom": -1.808, "structure_is_from": "the Materials Project"}, {"formula": "K3RuO4", "space_group": "P-1", "share_of_atoms": 0.191, "formation_energy_eV_per_atom": -1.488, "structure_is_by_analogy": true}], "energy_above_that_mixture_meV_per_atom": -32}, "structure": {"cell": {"a": 8.136, "c": 7.091}, "sites": [["K", "3a", 0, 0, 0], ["Li", "18g", 0.3395, 0, 0.5], ["Ru", "3b", 0, 0, 0.5], ["O", "18h", 0.1172, 0.8828, 0.6555]], "relaxed_in": "r²SCAN", "before_relaxation": {"source": "a calculated one from the Open Quantum Materials Database", "space_group": "R-3m", "cell": {"a": 8.153, "c": 7.102}, "sites": [["K", "3a", 0, 0, 0], ["Li", "18g", 0.3391, 0, 0.5], ["Ru", "3b", 0, 0, 0.5], ["O", "18h", 0.1176, 0.8824, 0.6576]]}}, "notes_on_the_results": {"notes": ["Through its 4 O, Li shares edges with 3 Li and 1 Ru, and corners with 6 Li (Li–O–Li 92 to 136°) and 2 Ru. Through its 6 O, Ru shares edges with 6 Li, and corners with 12 Li. That count leaves out K.", "The relaxed crystal is itself among the listed phases, one from OQMD.", "Without a U, the gap in r²SCAN of a compound with moments on an open d shell can be several times too narrow."]}, "run_times": {"relaxation_and_ground_state": ["The learned potential PET-MAD, first guess at the structure, which DFT may not use (14 atoms): 11 s on 4 vCPUs (AMD EPYC).", "r²SCAN single point, 9 runs: from 7 s (14 atoms, 54 k-points, light settings) to 40 s (14 atoms, 350 k-points, spin-polarised) on 4 vCPUs (Intel Xeon), summing to 3.0 min.", "r²SCAN single point, 2 runs (spin-polarised): 11 s (56 atoms, 16 k-points, light settings) and 13 s (28 atoms, 175 k-points) on 16 vCPUs (Intel Xeon).", "r²SCAN relaxation (14 atoms, 80 k-points, spin-polarised, 5 steps): 11 s on 16 vCPUs (Intel Xeon).", "r²SCAN single point with band energies, 2 runs (28 atoms, 175 k-points, spin-polarised): 15 s (bands at 28 k-points) and 17 s (bands at 44 k-points) on 16 vCPUs (Intel Xeon).", "Together these used 31 vCPU-minutes."]}}